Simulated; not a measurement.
{"film": "amorphous In–Ga–Zn oxide (In:Ga:Zn = 5:1:6)", "defect": "a proton", "series": "Protons in whole cells of amorphous In–Ga–Zn oxides, from film to film", "method": "Plane-wave PAW DFT in our DFT code, at the one k-point (¼, ¼, ¼) and at the film's own fixed lattice. r²SCAN found the structures, with the middle of a smooth cutoff at 330 eV in the searches and then at 540 eV. HSE06, DD-PBE0 and HISS are single points at those structures, at 510 eV. DD-PBE0 has 1/ε∞ = 0.256 of exact exchange, by the film's calculated ε∞, and HISS is a double range-separated hybrid. An even number of electrons was relaxed without spin, and then tested for a lower magnetic state in r²SCAN, but not in the hybrids. \"HSE06, relaxed\" has each structure converged again in HSE06. The search alone was at the k-point (½, ½, ½). A site is named by the metals about its O in the perfect film. The proton was relaxed from three starts on every O, and from more on the lower ones, with no anneal of the film. The hydride was relaxed in holes throughout the cell, and again about the lowest. A minimum or a hop wasn't kept if its atoms that move over 0.5 Å are 20 or more, and form a chain across the cell, and so join their own images. A glass can relax for good when it's disturbed. So at low or limiting minima the defect was undone and the film relaxed, and any gain of over 0.05 eV was added back there, and at each minimum that is nearer to that film than to the first. That test can miss a gain, so a low site may still owe some of its depth to one. It can also find a gain that a form hadn't taken, which puts that form too high. H⁻ was also searched at a few single sites of the same cell, at (¼, ¼, ¼) and with its hops. The lowest of those forms count too where, after tests for a chain and for a gain, they lie clearly under the others in r²SCAN or in a hybrid's single point. At −1, H was also searched throughout the cell as a hydroxyl beside two electrons that metals trap, mostly by drawing two metals together as the O between them made way. That search was at (¼, ¼, ¼), and passed over any form whose undoing left the glass itself lower. Each such form has its own correction for images. It had no hops, so how fast it arises is unknown. Hops between those minima were then tried in rounds, the likeliest to carry the flow first, by nudged elastic bands or from guessed saddles, and each saddle was converged and relaxed down both sides. It gets the lesser of their gains, and lies no lower than either. A converged elastic band also joins its own ends, at its top, and a low one that failed to was run longer, with twice the images. A band can step over a narrow saddle or a gain, or pass through a minimum or a hop that spans the cell, and so may join its ends too low. The search paired only minima whose O lie within 3.5 Å in the perfect film, and tried at most two hops between two O. But the film can shift two O together, so a last stage also allowed pairs whose O lie further apart, and any hop that was guessed to be low. It tried those that were likely to lower the way across, in up to six rounds. The long-range barrier is the top of the lowest way that was found from a site to its own periodic image, over the cell's lowest site, without the zero-point energy. The diffusivity D is that of one defect in equilibrium on the whole periodic network, as the mean of three axes. The search aims at the lowest way in any direction, so D is often that of one channel, which repeats from cell to cell. Rates are from harmonic transition-state theory with quantum modes and no thermal expansion, times Skodje and Truhlar's tunnelling factor for a parabolic barrier. A prefactor is one saddle's rate divided by exp(−barrier/kT), so it includes the zero-point energy, which the barrier leaves out. Every method's rate has r²SCAN's prefactor, in which any other mode within 15 cm⁻¹ of zero counts as 15. The modes are the whole cell's, at the search's settings. A site's share of the time includes its vibrations' free energy, and a rate from the lowest site counts only for that site's share. Only the sites and saddles that matter most were converged at 540 eV, and have their own hybrids and modes. The rest keep the search's energies, moved as those moved on average, though a hybrid can reorder them by a few tenths of an eV. A linear fit of ours, of the hybrids' energies to interatomic distances, then picked any further minima of charge +1 that a hybrid might put under the lowest, and up to three of those were converged too. One was passed over if it lay in another relaxed film, or if its own or a neighbour's undoing showed a gain in r²SCAN, or by that fit one of over half its depth in a hybrid. No value is the fit's. It also picked saddles to converge, where their assumed heights made a hybrid's way across seem too low or too high. A step's free energy is never taken as lower than that of either end. Where unconverged minima more than halved D in that way, the weightiest were converged too. A missed hop would make D too low, and a missed deeper site too high. A real film also has rarer and deeper sites than one cell, and other defects that trap, so fewer defects should move more slowly there. A formation energy has the Fermi level at the same method's conduction edge, with the atoms at rest, counts O from ½O₂ and H from ½H₂, and has Kumagai and Oba's correction for a charge's images, as the mean over the cell's converged structures at that charge. The level is the Fermi level at which the lowest forms that were found at the two charges tie, wherever they lie in the cell. It's counted from that edge, so one in the gap is negative. D at the edge is for the Fermi level at the conduction edge, if the proton freely becomes the cell's lowest hydride or, where that was searched, its lowest hydroxyl beside two trapped electrons, which are assumed not to move. It counts H's own three modes in each. A hydride can in fact hop, which may raise it by several decades where the (+1/−1) level is in the gap, while a lower form at −1 would lower it. In, Ga and Zn count as bonded to O within 2.65, 2.35 and 2.5 Å, and to H within 2.45, 2.2 and 2.25. A bond to O is broken or made if it passes that by 0.15 Å on both sides.", "film's_making": "The film is modelled by 7 cubic, periodic and stoichiometric cells of 162 atoms, with no surface and no hydrogen of their own. A learned potential cooled each from a melt, at 10 K/ps from 1,900 to 700 K, at no pressure. 1 more of this film's cells was dropped for beginning to crystallise. r²SCAN relaxed the cells to zero pressure, though a cube keeps a shear stress of about 1 GPa, and aged them: it put a vacancy (neutral, and +2) or a proton at each O, or a hydride beside each metal atom, relaxed, undid that and relaxed again, and kept any form that was over 0.04 eV lower with no O–O or metal–metal bond. A wider search can still find lower ones. A sputtered or ALD film isn't made so, and its structure may differ.", "known_errors": "In six cells of different compositions, r²SCAN's search went on with more starts at every O and about 70% more hops, but within its limits on which minima it pairs. That moved the barrier by at most 0.04 eV (3%), and D at 300 °C by at most 0.4 of a decade. An anneal by a learned potential, of 32 ps at up to 900 K, then led to a deeper site in two, by 0.12 and 0.18 eV (9 and 15% of the barrier, and about a decade in D), or in all six, by up to 0.5, if changes that span the cell count. In 14 cells the lowest site and the two weightiest saddles were converged again in a cell eight times as large, in r²SCAN at the lower cutoff and with no new search. The heights of 27 saddles moved by 0.12 eV (root mean square; 9% of the mean barrier), and by up to 0.3, while 1 didn't converge. None of those cells was of lowered density. Some of a site's depth in a hybrid may be a gain of the film's that r²SCAN lacks. The remaining tests were of single hops in such films. At the full cutoff and with opposite finite differences, 12 hops' r²SCAN prefactors moved by 0.08 of a decade (root mean square; 20%), but the harmonic approximation itself wasn't tested. At the same structures, 31 r²SCAN barriers differed in VASP by 0.05 eV (root mean square; 6%). Against the RPA at the same structures, 36 barriers of defects with H were on average 12% lower in r²SCAN, and 7 to 8% in HSE06 and DD-PBE0, while HISS's scattered by 12%. For 24 of bare vacancies, the root mean square difference was 5% in HSE06 and DD-PBE0, 10% in r²SCAN and 14% in HISS.", "lab_check": "For H⁺ in crystalline In₂O₃, HSE06's diffusivity at 450 °C was 6 times the measured one, within our bar of 30 times, but its activation energy was 44% (0.21 eV) too high, which misses our bar of 25%. In amorphous InGaZnO₄, HSE06's diffusivity (a geometric mean of eight cells) was off from four measured ones by a factor of 12 (from the logarithms' root mean square), within the bar of 30, being about 12 times too low at 100 °C and 19 times too high at 400. Its activation energy was 54% (0.44 eV) over the slope through those four, which misses the bar of 25%, and the other methods' were 46 to 68% over. The search was widened after the first comparison, in which HSE06 had a factor of 14 and 61%. The four are from one study, by way of a later paper's figure, of films rich in H whose ratio we took to be 1:1:1, and don't lie on one line: deuterium's slope up to 200 °C is 0.89 eV, and H's from 300 °C is 1.29. In crystalline ZnO, where we set no bar as measured slopes disagree, HSE06's diffusivity at 300 °C was about 85 times two measured ones, which traps may lower. Models of films' anneals and transistors' drift that were built on like calculations have missed their tests against measurements.", "cell": {"name": "cell 5", "atoms": "In30 Ga6 Zn36 O90", "side_Å": 12.78, "film's_density_g/cm³": 6.14, "defects_per_cm³": "5e+20"}, "search": "408 relaxations and 364 tried hops (4 of them in the last stage) gave 310 minima and 287 saddles that were kept. Of those, 7 sites and 13 tops were converged at 540 eV and kept, which in r²SCAN at 300 °C have 91% of the defect's time and 54% of the resistance. The main ones are given.", "lowest_sites": [{"site": "O 138 (InZn3)", "hydrogen": [{"nearest_O_Å": 0.97, "next_O_Å": 2.2, "between_those_O_Å": 3.0, "nearest_O's_metals": "Zn at 2.04 Å (4 O), Zn at 2.22 Å (5 O), In at 2.52 Å (6 O)", "Bader_charge_e": 0.56}], "film's_change": {"furthest_move": "O by 0.38 Å", "bonds_broken": "1 Zn–O"}, "over_the_lowest_eV": {"r²SCAN": 0.0, "HSE06": 0.0, "DD-PBE0": 0.0, "HISS": 0.0, "HSE06, relaxed": 0.0}, "share_of_the_defect's_time_in_r²SCAN": {"100 °C": "16%", "400 °C": "12%"}}, {"site": "O 101 (In2Zn)", "hydrogen": [{"nearest_O_Å": 0.973, "next_O_Å": 2.27, "between_those_O_Å": 3.21, "nearest_O's_metals": "In at 2.11 Å (6 O), In at 2.20 Å (6 O)", "Bader_charge_e": 0.59}], "film's_change": {"furthest_move": "Zn by 1.32 Å", "move_over_0.5_Å": "1 Zn and 1 O", "bonds_broken": "1 Zn–O", "bonds_made": "2 Zn–O"}, "over_the_lowest_eV": {"r²SCAN": 0.01, "HSE06": 0.04, "DD-PBE0": 0.05, "HISS": 0.2, "HSE06, relaxed": 0.04}, "share_of_the_defect's_time_in_r²SCAN": {"100 °C": "66%", "400 °C": "46%"}}], "lowest_way_across_in_r²SCAN": {"steps": 17, "sites": "O 130 (In2Zn), O 110 (In2Zn), O 73 (InZn2), O 75 (In2Zn2), O 160 (InZn3), O 92 (In2Zn), O 119 (In2Zn), O 150 (In3), O 78 (In2Zn2), O 130 (In2Zn)"}, "limiting_steps": [{"step": "the proton turns on its O", "top": "a saddle", "sites": ["In2Zn2"], "H_moves_Å": 2.72, "film's_change": {"furthest_move": "O by 0.78 Å", "move_over_0.5_Å": "1 O", "bonds_broken": "1 In–O", "bonds_made": "1 Zn–O"}, "hydrogen": [{"nearest_O_Å": 0.974, "next_O_Å": 1.96, "between_those_O_Å": 2.73, "nearest_O's_metals": "In at 2.20 Å (6 O), In at 2.20 Å (6 O), Zn at 2.39 Å (4 O)", "Bader_charge_e": 0.53}], "atoms_within_3.5_Å_of_the_moving_H_xyz": "H 0.00 0.00 0.00; O 0.15 0.33 0.90; O -1.13 -1.41 -0.76; Zn 0.89 -1.81 -0.51; Zn -2.09 -0.06 0.17; In 2.28 0.85 0.77; In -0.41 2.44 0.66; O 1.13 2.18 -1.01; O -2.19 1.79 -0.50; O 2.70 -1.02 -0.16; Zn 0.52 1.70 -2.73; O 0.70 -3.26 0.76", "imaginary_wavenumber_cm⁻¹": 116, "over_the_lowest_site_eV": {"r²SCAN": 1.06, "HSE06": 1.08, "DD-PBE0": 1.08, "HISS": 1.14, "HSE06, relaxed": 1.08}, "prefactor_from_r²SCAN's_lowest_site_THz": {"100 °C": 29.0, "200 °C": 29.0, "300 °C": 28.0, "400 °C": 28.0}, "share_of_the_network's_resistance_in_r²SCAN": {"100 °C": "18%", "400 °C": "11%"}}, {"step": "the proton moves to another O", "top": "a saddle", "sites": ["In3Zn", "In2Zn2"], "H_moves_Å": 2.65, "film's_change": {"furthest_move": "O by 0.68 Å", "move_over_0.5_Å": "1 O", "bonds_broken": "1 In–O", "bonds_made": "1 In–O"}, "hydrogen": [{"nearest_O_Å": 1.182, "next_O_Å": 1.3, "between_those_O_Å": 2.47, "nearest_O's_metals": "Zn at 1.98 Å (4 O), In at 2.16 Å (5 O), Zn at 2.17 Å (4 O)", "Bader_charge_e": 0.59}], "atoms_within_3.5_Å_of_the_moving_H_xyz": "H 0.00 0.00 0.00; O -0.68 -0.91 -0.34; O 0.67 0.96 0.57; In -0.69 0.30 2.08; Zn 0.99 -1.95 -0.60; In -0.60 2.53 -0.16; In -0.94 -0.37 -2.41; O -1.38 1.58 -1.84; O 2.56 -1.19 0.09; O 0.62 -1.30 2.47; Zn 2.41 0.21 1.54; O -1.88 1.77 1.29; Zn -2.42 -1.82 0.57; O 0.96 -1.55 -2.60; O -2.14 -1.24 2.44", "imaginary_wavenumber_cm⁻¹": 888, "over_the_lowest_site_eV": {"r²SCAN": 1.23, "HSE06": 1.2, "DD-PBE0": 1.22, "HISS": 1.32, "HSE06, relaxed": 1.2}, "prefactor_from_r²SCAN's_lowest_site_THz": {"100 °C": 1600.0, "200 °C": 640.0, "300 °C": 370.0, "400 °C": 250.0}, "share_of_the_network's_resistance_in_r²SCAN": {"100 °C": "13%", "400 °C": "12%"}}, {"step": "the proton moves to another O", "top": "a saddle", "sites": ["InGaZn2", "InGaZn"], "H_moves_Å": 1.84, "film's_change": {"furthest_move": "Zn by 0.28 Å"}, "hydrogen": [{"nearest_O_Å": 1.22, "next_O_Å": 1.31, "between_those_O_Å": 2.51, "nearest_O's_metals": "Ga at 1.86 Å (4 O), Zn at 2.08 Å (4 O), In at 2.57 Å (6 O)", "Bader_charge_e": 0.6}], "atoms_within_3.5_Å_of_the_moving_H_xyz": "H 0.00 0.00 0.00; O -0.60 0.89 0.57; O 0.87 -0.84 -0.50; Zn 0.67 0.61 2.19; Zn -0.42 1.14 -2.05; Ga 2.31 0.31 -0.48; Ga -2.23 0.27 1.21; O 1.25 1.84 -1.44; O 0.45 -1.30 2.30; O -0.91 -0.66 -2.51; O 2.15 1.38 1.06; O -2.43 -1.35 0.46; Zn -1.03 -2.29 1.56; In 0.83 -1.74 -2.47; Zn 1.93 -2.27 1.05; Zn 1.35 2.98 0.12; O -2.14 2.07 -1.77", "imaginary_wavenumber_cm⁻¹": 1181, "over_the_lowest_site_eV": {"r²SCAN": 1.25, "HSE06": 1.36, "DD-PBE0": 1.37, "HISS": 1.54, "HSE06, relaxed": 1.37}, "prefactor_from_r²SCAN's_lowest_site_THz": {"100 °C": 2200.0, "200 °C": 620.0, "300 °C": 300.0, "400 °C": 190.0}, "share_of_the_network's_resistance_in_r²SCAN": {"100 °C": "12%", "400 °C": "9%"}}, {"step": "the proton turns on its O", "top": "a saddle", "sites": ["In2Zn"], "H_moves_Å": 2.13, "film's_change": {"furthest_move": "O by 0.79 Å", "move_over_0.5_Å": "2 O and 1 Zn", "bonds_broken": "1 In–O", "bonds_made": "1 Zn–O"}, "hydrogen": [{"nearest_O_Å": 0.985, "next_O_Å": 1.99, "between_those_O_Å": 2.87, "nearest_O's_metals": "Zn at 2.07 Å (4 O), In at 2.35 Å (5 O), In at 2.48 Å (5 O)", "Bader_charge_e": 0.59}], "atoms_within_3.5_Å_of_the_moving_H_xyz": "H 0.00 0.00 0.00; O -0.84 0.16 -0.49; O 1.86 -0.72 -0.06; Zn 0.11 1.95 -0.90; In -1.00 -2.03 0.68; O -0.57 -0.90 2.36; O 1.81 2.28 -0.11; Zn 2.09 -0.44 -1.98; Zn 0.93 0.52 2.89; In -3.05 0.97 -0.44; In 3.17 0.81 0.56; O -0.23 1.88 -2.80; O -0.48 1.92 2.75; O 0.61 -3.31 0.64", "imaginary_wavenumber_cm⁻¹": 306, "over_the_lowest_site_eV": {"r²SCAN": 1.13, "HSE06": 1.08, "DD-PBE0": 1.08, "HISS": 1.05, "HSE06, relaxed": 1.09}, "prefactor_from_r²SCAN's_lowest_site_THz": {"100 °C": 68.0, "200 °C": 62.0, "300 °C": 58.0, "400 °C": 56.0}, "share_of_the_network's_resistance_in_r²SCAN": {"100 °C": "2%", "400 °C": "1%"}, "sets_the_barrier_in": ["r²SCAN", "HSE06", "DD-PBE0", "HSE06, relaxed"]}, {"step": "the proton moves to another O", "top": "a saddle", "sites": ["InZn2", "In2Zn"], "H_moves_Å": 2.27, "film's_change": {"furthest_move": "Zn by 1.36 Å", "move_over_0.5_Å": "1 Zn and 1 O", "bonds_broken": "1 Zn–O", "bonds_made": "2 Zn–O"}, "hydrogen": [{"nearest_O_Å": 1.232, "next_O_Å": 1.25, "between_those_O_Å": 2.4, "nearest_O's_metals": "Zn at 1.98 Å (3 O), In at 2.12 Å (5 O), In at 2.29 Å (5 O)", "Bader_charge_e": 0.6}], "atoms_within_3.5_Å_of_the_moving_H_xyz": "H 0.00 0.00 0.00; O -0.89 0.81 0.29; O 0.69 -1.00 0.27; In -0.81 -0.95 1.75; Zn 2.12 0.11 1.12; Zn -1.32 1.58 -1.48; O 2.38 1.30 -0.29; O 0.95 0.95 2.42; In -0.05 2.52 1.22; Zn 1.13 -2.52 -0.92; Zn 2.49 0.40 -1.95; O 0.81 0.61 -3.14; O -2.78 -1.42 1.41; O -2.34 0.41 -2.49; O -0.17 3.06 -1.58", "imaginary_wavenumber_cm⁻¹": 1134, "over_the_lowest_site_eV": {"r²SCAN": 0.97, "HSE06": 1.02, "DD-PBE0": 1.03, "HISS": 1.2, "HSE06, relaxed": 1.0}, "prefactor_from_r²SCAN's_lowest_site_THz": {"100 °C": 620.0, "200 °C": 190.0, "300 °C": 97.0, "400 °C": 62.0}, "share_of_the_network's_resistance_in_r²SCAN": {"100 °C": "0%", "400 °C": "1%"}, "sets_the_barrier_in": ["HISS"]}], "long-range_barrier_eV": {"r²SCAN": 1.13, "HSE06": 1.08, "DD-PBE0": 1.08, "HISS": 1.2, "HSE06, relaxed": 1.09}, "its_range_across_methods": {"eV": 0.11, "percent_of_their_mean": 10}, "that_barrier_plus_the_lowest_site's_formation_energy_eV": {"r²SCAN": -0.14, "HSE06": -0.02, "DD-PBE0": 0.3, "HISS": 0.38, "HSE06, relaxed": 0.02}, "level_(+1/−1)_between_the_lowest_forms,_with_H⁻_alone_at_−1,_from_the_conduction_edge_eV": {"r²SCAN": 0.99, "HSE06": 0.78, "DD-PBE0": 0.45, "HISS": 0.4, "HSE06, relaxed": 0.74}, "that_level_with_the_lower_of_H⁻_and_a_hydroxyl_beside_two_trapped_electrons_eV": {"r²SCAN": 0.78, "HSE06": 0.58, "DD-PBE0": 0.27, "HISS": 0.29, "HSE06, relaxed": 0.53}, "methods_agree_on_that_one's_sign": true, "note_on_it": "In r²SCAN and HSE06 it rests on a shallow trap, whose electrons the band may take in a larger cell.", "diffusivity": {"100 °C": {"log10_of_D_in_cm²/s": {"r²SCAN": -15.7, "HSE06": -15.7, "DD-PBE0": -15.8, "HISS": -16.1, "HSE06, relaxed": -15.7}, "range_in_decades": 0.4, "log10_of_D_at_the_edge": "the same", "proton's_over_deuteron's_in_r²SCAN": 2.6}, "200 °C": {"log10_of_D_in_cm²/s": {"r²SCAN": -12.7, "HSE06": -12.7, "DD-PBE0": -12.8, "HISS": -13.0, "HSE06, relaxed": -12.7}, "range_in_decades": 0.3, "log10_of_D_at_the_edge": "the same", "proton's_over_deuteron's_in_r²SCAN": 2.2}, "300 °C": {"log10_of_D_in_cm²/s": {"r²SCAN": -10.7, "HSE06": -10.8, "DD-PBE0": -10.8, "HISS": -11.1, "HSE06, relaxed": -10.8}, "range_in_decades": 0.3, "log10_of_D_at_the_edge": "the same", "proton's_over_deuteron's_in_r²SCAN": 1.9}, "400 °C": {"log10_of_D_in_cm²/s": {"r²SCAN": -9.4, "HSE06": -9.4, "DD-PBE0": -9.4, "HISS": -9.7, "HSE06, relaxed": -9.4}, "range_in_decades": 0.3, "log10_of_D_at_the_edge": "the same", "proton's_over_deuteron's_in_r²SCAN": 1.8}}, "Arrhenius_fit_of_D": {"activation_energy_eV": {"r²SCAN": 1.05, "HSE06": 1.05, "DD-PBE0": 1.05, "HISS": 1.06, "HSE06, relaxed": 1.05}, "log10_of_D0_in_cm²/s": {"r²SCAN": -1.5, "HSE06": -1.5, "DD-PBE0": -1.5, "HISS": -1.7, "HSE06, relaxed": -1.5}}, "notes": ["The defect was undone at 78 minima of charge +1, and the film gained under 0.05 eV at each.", "At 1 of these sites and saddles the modes failed, or didn't suit a minimum or a saddle, so the others' stand in."], "run_times": ["rough r²SCAN relaxations of a search, in our DFT code, 83 runs (162 atoms): 40 to 217 s each on 4 vCPUs (AMD EPYC, Intel Xeon).", "rough r²SCAN searches for saddles, from guesses or nudged elastic bands, with their descents, in our DFT code, 120 runs (163 atoms): 634 to 3,606 s each on 4 vCPUs (AMD EPYC, Intel Xeon).", "rough r²SCAN searches for saddles, from guesses or nudged elastic bands, with their descents, in our DFT code, 4 runs (163 atoms): 174 to 1,048 s each on 8 vCPUs (AMD EPYC, Intel Xeon).", "rough r²SCAN relaxations of a search, in our DFT code (162 atoms): 39 s on 8 vCPUs (Intel Xeon).", "r²SCAN relaxation and single point, in our DFT code, 7 runs (163 atoms): 13 to 14 s each on one H200.", "single points in HSE06, DD-PBE0, HISS, with the search for lower states, in our DFT code, 16 runs (163 atoms): 37 to 76 s each on one H200.", "HSE06 relaxation and single point, in our DFT code, 7 runs (163 atoms): 19 to 29 s each on one H200.", "the whole cell's rough r²SCAN force constants, by finite differences, in our DFT code, 16 runs (163 atoms): 109 to 167 s each on one H200.", "r²SCAN saddle search and single point, in our DFT code, 9 runs (163 atoms): 13 to 22 s each on one H200.", "HSE06 saddle search and single point, in our DFT code, 9 runs (163 atoms): 29 to 38 s each on one H200.", "the molecule H₂ in each method, in our DFT code (2 atoms): 73 s on one H200.", "r²SCAN saddle search and single point, in our DFT code, 4 runs (163 atoms): 193 to 413 s each on 8 vCPUs (AMD EPYC, Intel Xeon).", "single points in HSE06, DD-PBE0, HISS, with the search for lower states, in our DFT code, 4 runs (163 atoms): 43 to 45 s each on one H100.", "HSE06 saddle search and single point, in our DFT code, 4 runs (163 atoms): 28 to 38 s each on one H100.", "the whole cell's rough r²SCAN force constants, by finite differences, in our DFT code, 4 runs (163 atoms): 145 to 161 s each on one H100."]}